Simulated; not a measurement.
{"material": "amorphous Pr₀.₆La₀.₄O₁.₀₉N₀.₂₇ on 4H-SiC", "family": "amorphous insulators on GaN and silicon carbide", "design": {"channel": "4H-SiC", "host": "Pr", "guest": "La", "share": 0.4, "nitrogen": 0.2}, "what": "one periodic stack of amorphous Pr₀.₆La₀.₄O₁.₀₉N₀.₂₇ and 4H-SiC(0001), with two interfaces", "formula": "La15Pr22C120H24N13O48Si120", "method": "Quenched from the melt with the learned potential PET-MAD, and partly relaxed in r²SCAN (our DFT code) with the channel's inner planes held. The barriers use this stack's line-up, HSE06 edges for the channel, and dielectric-dependent PBE0 edges for the vibrating glass. The channel is two mirrored halves, whose backs are capped with hydrogen and face each other across a gap.", "check_against_measurements": {"summary": "Barriers for holes were compared with 18 photoemission values from three groups, mostly of simple oxides on GaN. A change of insulator within one group's values was 0.63 eV off, against 1.03 eV for predicting no change, but among the metal oxides alone it was hardly better than predicting no change. Barriers for electrons failed the same check (1.6 eV off, no better than no change), and oxynitrides, the interface's own dipole and the other properties are unchecked.", "properties": {"barrier for holes": {"bar": "missed, with an error in a change of 0.63 eV, where 0.5 was allowed and predicting no change gives 1.03", "least_change_taken_as_resolved": "0.65 eV"}}, "failed": {"barrier for electrons": "an error in a change of 1.63 eV, against a bar of 0.50 and 1.60 for predicting no change"}}, "known_limit": "Against 12 measured cases on GaN and SiC, ten of this method's conduction edges were within about 0.8 eV, as often high as low. MgO's was about 3 eV too low, and that of an oxide of Al and Ti 1.5 eV too high. So a change in the barrier for electrons between insulators was no better than predicting none. Where our DFT code holds a lanthanide's 4f shell in the core, it uses pslibrary's PAW files with an added f projector. That projector was set by agreement with VASP, so a repeat in VASP isn't wholly independent.", "caveats": ["The learned potential treated Pr as La. DFT has Pr with its 4f shell in the core, so the edges leave out any 4f levels.", "By our own rule, a cell is partly crystallised if its cations' strongest Bragg peak is over half a perfect crystal's. Glassy ones have 0.15 to 0.4 of it, and some lie between.", "The hybrid's gaps of these glasses can miss those of real films by about 2 eV either way. Silica's is 9.9 eV against a measured 8.9 (Afanas'ev and Stesmans, 2000), and MgO's barriers on GaN are 2.3 eV for holes and 0.1 for electrons, against a measured 1.2 and 2.8 (Supardan and colleagues, 2019)."], "quench_ps": 13.8, "partly_crystallised": false, "strongest_bragg_peak_of_the_cations": 0.294, "barriers_ev": {"electrons": -0.255, "holes": 0.432}, "r2scan_gap_at_one_k_point_ev": 1.329, "largest_force_left_ev_angstrom": 0.498, "structure_from_learned_potential": {"lattice_angstrom": [[9.228, 5.328, 0.0], [-9.228, 5.328, 0.0], [0.0, 0.0, 48.37]], "sites_fractional": [["Si", 0.9971, 0.494, 0.5658], ["Si", 0.161, 0.8371, 0.5703], ["Si", 0.0008, 0.0078, 0.5667], ["Si", 0.1743, 0.3408, 0.5669], ["Si", 0.3375, 0.6712, 0.5676], ["Si", 0.3318, 0.17, 0.5668], ["Si", 0.5065, 0.4984, 0.5662], ["Si", 0.6689, 0.8309, 0.5694], ["Si", 0.4966, 0.0058, 0.57], ["Si", 0.6643, 0.3306, 0.5615], ["Si", 0.8298, 0.6587, 0.5665], ["Si", 0.8311, 0.1654, 0.5665], ["C", 0.1652, 0.6674, 0.5557], ["C", 0.3293, 1.0, 0.5548], ["C", 0.1676, 0.1711, 0.5533], ["C", 0.3399, 0.5052, 0.5538], ["C", 0.5027, 0.8385, 0.5555], ["C", 0.4984, 0.3313, 0.552], ["C", 0.6683, 0.6661, 0.5534], ["C", 0.8314, 0.9998, 0.5539], ["C", 0.6648, 0.1637, 0.5531], ["C", 0.8343, 0.4979, 0.552], ["C", 0.996, 0.8338, 0.5549], ["C", 0.0012, 0.3313, 0.5535], ["Si", 0.1668, 0.6676, 0.5155], ["Si", 0.3322, 0.9992, 0.5155], ["Si", 0.1666, 0.1672, 0.5146], ["Si", 0.3347, 0.5014, 0.5148], ["Si", 0.5006, 0.8347, 0.5158], ["Si", 0.4995, 0.3328, 0.5136], ["Si", 0.667, 0.6673, 0.5147], ["Si", 0.8325, 0.9994, 0.515], ["Si", 0.6658, 0.1653, 0.5143], ["Si", 0.8336, 0.4998, 0.5136], ["Si", 0.9995, 0.8337, 0.5153], ["Si", 0.0004, 0.3327, 0.5146], ["C", 0.1667, 0.5, 0.5016], ["C", 0.3333, 0.8333, 0.5016], ["C", 0.1667, 1.0, 0.5016], ["C", 0.3333, 0.3333, 0.5016], ["C", 0.5, 0.6667, 0.5016], ["C", 0.5, 0.1667, 0.5016], ["C", 0.6667, 0.5, 0.5016], ["C", 0.8333, 0.8333, 0.5016], ["C", 0.6667, 1.0, 0.5016], ["C", 0.8333, 0.3333, 0.5016], ["C", 0.0, 0.6667, 0.5016], ["C", 0.0, 0.1667, 0.5016], ["Si", 0.1667, 0.5, 0.4624], ["Si", 0.3333, 0.8333, 0.4624], ["Si", 0.1667, 1.0, 0.4624], ["Si", 0.3333, 0.3333, 0.4624], ["Si", 0.5, 0.6667, 0.4624], ["Si", 0.5, 0.1667, 0.4624], ["Si", 0.6667, 0.5, 0.4624], ["Si", 0.8333, 0.8333, 0.4624], ["Si", 0.6667, 1.0, 0.4624], ["Si", 0.8333, 0.3333, 0.4624], ["Si", 0.0, 0.6667, 0.4624], ["Si", 0.0, 0.1667, 0.4624], ["C", 0.1667, 0.6667, 0.4494], ["C", 0.3333, 0.0, 0.4494], ["C", 0.1667, 0.1667, 0.4494], ["C", 0.3333, 0.5, 0.4494], ["C", 0.5, 0.8333, 0.4494], ["C", 0.5, 0.3333, 0.4494], ["C", 0.6667, 0.6667, 0.4494], ["C", 0.8333, 0.0, 0.4494], ["C", 0.6667, 0.1667, 0.4494], ["C", 0.8333, 0.5, 0.4494], ["C", 0.0, 0.8333, 0.4494], ["C", 0.0, 0.3333, 0.4494], ["Si", 0.1667, 0.6667, 0.4104], ["Si", 0.3333, 0.0, 0.4104], ["Si", 0.1667, 0.1667, 0.4104], ["Si", 0.3333, 0.5, 0.4104], ["Si", 0.5, 0.8333, 0.4104], ["Si", 0.5, 0.3333, 0.4104], ["Si", 0.6667, 0.6667, 0.4104], ["Si", 0.8333, 0.0, 0.4104], ["Si", 0.6667, 0.1667, 0.4104], ["Si", 0.8333, 0.5, 0.4104], ["Si", 0.0, 0.8333, 0.4104], ["Si", 0.0, 0.3333, 0.4104], ["C", 1.0, 0.5, 0.3975], ["C", 0.1667, 0.8333, 0.3975], ["C", 0.0, 0.0, 0.3975], ["C", 0.1667, 0.3333, 0.3975], ["C", 0.3333, 0.6667, 0.3975], ["C", 0.3333, 0.1667, 0.3975], ["C", 0.5, 0.5, 0.3975], ["C", 0.6667, 0.8333, 0.3975], ["C", 0.5, 1.0, 0.3975], ["C", 0.6667, 0.3333, 0.3975], ["C", 0.8333, 0.6667, 0.3975], ["C", 0.8333, 0.1667, 0.3975], ["Si", 1.0, 0.5, 0.3583], ["Si", 0.1667, 0.8333, 0.3583], ["Si", 0.0, 0.0, 0.3583], ["Si", 0.1667, 0.3333, 0.3583], ["Si", 0.3333, 0.6667, 0.3583], ["Si", 0.3333, 0.1667, 0.3583], ["Si", 0.5, 0.5, 0.3583], ["Si", 0.6667, 0.8333, 0.3583], ["Si", 0.5, 1.0, 0.3583], ["Si", 0.6667, 0.3333, 0.3583], ["Si", 0.8333, 0.6667, 0.3583], ["Si", 0.8333, 0.1667, 0.3583], ["C", 0.1667, 0.6667, 0.3453], ["C", 0.3333, 0.0, 0.3453], ["C", 0.1667, 0.1667, 0.3453], ["C", 0.3333, 0.5, 0.3453], ["C", 0.5, 0.8333, 0.3453], ["C", 0.5, 0.3333, 0.3453], ["C", 0.6667, 0.6667, 0.3453], ["C", 0.8333, 0.0, 0.3453], ["C", 0.6667, 0.1667, 0.3453], ["C", 0.8333, 0.5, 0.3453], ["C", 0.0, 0.8333, 0.3453], ["C", 0.0, 0.3333, 0.3453], ["H", 0.1667, 0.6667, 0.3232], ["H", 0.3333, 0.0, 0.3232], ["H", 0.1667, 0.1667, 0.3232], ["H", 0.3333, 0.5, 0.3232], ["H", 0.5, 0.8333, 0.3232], ["H", 0.5, 0.3333, 0.3232], ["H", 0.6667, 0.6667, 0.3232], ["H", 0.8333, 0.0, 0.3232], ["H", 0.6667, 0.1667, 0.3232], ["H", 0.8333, 0.5, 0.3232], ["H", 0.0, 0.8333, 0.3232], ["H", 0.0, 0.3333, 0.3232], ["Si", 0.0055, 0.509, 0.0], ["Si", 0.1678, 0.8398, 0.9998], ["Si", 0.9969, 0.9975, 0.9999], ["Si", 0.1655, 0.3303, 0.9983], ["Si", 0.34, 0.6689, 0.9964], ["Si", 0.3383, 0.1701, 0.9986], ["Si", 0.5046, 0.5005, 0.9994], ["Si", 0.6703, 0.8332, 0.0071], ["Si", 0.4996, 0.0029, 0.9994], ["Si", 0.6723, 0.3352, 0.9983], ["Si", 0.8386, 0.6707, 0.0], ["Si", 0.827, 0.1587, 0.0008], ["C", 0.1741, 0.6726, 0.0121], ["C", 0.3356, 0.0035, 0.0129], ["C", 0.1679, 0.1659, 0.012], ["C", 0.3345, 0.4996, 0.0113], ["C", 0.5018, 0.8358, 0.0128], ["C", 0.5048, 0.3347, 0.0123], ["C", 0.6689, 0.6649, 0.0139], ["C", 0.8362, 0.001, 0.0151], ["C", 0.6658, 0.1673, 0.013], ["C", 0.8357, 0.502, 0.0128], ["C", 0.0012, 0.8353, 0.0138], ["C", 0.9984, 0.333, 0.0114], ["Si", 0.1683, 0.6677, 0.0514], ["Si", 0.3337, 0.001, 0.0518], ["Si", 0.1674, 0.1666, 0.0514], ["Si", 0.3329, 0.4997, 0.0511], ["Si", 0.4993, 0.8335, 0.0523], ["Si", 0.5007, 0.3332, 0.0515], ["Si", 0.6669, 0.6658, 0.0529], ["Si", 0.8343, 0.0006, 0.0534], ["Si", 0.6662, 0.1672, 0.052], ["Si", 0.8336, 0.5001, 0.0518], ["Si", 0.0005, 0.8337, 0.0522], ["Si", 0.9999, 0.3336, 0.0514], ["C", 0.1667, 0.5, 0.065], ["C", 0.3333, 0.8333, 0.065], ["C", 0.1667, 1.0, 0.065], ["C", 0.3333, 0.3333, 0.065], ["C", 0.5, 0.6667, 0.065], ["C", 0.5, 0.1667, 0.065], ["C", 0.6667, 0.5, 0.065], ["C", 0.8333, 0.8333, 0.065], ["C", 0.6667, 1.0, 0.065], ["C", 0.8333, 0.3333, 0.065], ["C", 0.0, 0.6667, 0.065], ["C", 0.0, 0.1667, 0.065], ["Si", 0.1667, 0.5, 0.1041], ["Si", 0.3333, 0.8333, 0.1041], ["Si", 0.1667, 1.0, 0.1041], ["Si", 0.3333, 0.3333, 0.1041], ["Si", 0.5, 0.6667, 0.1041], ["Si", 0.5, 0.1667, 0.1041], ["Si", 0.6667, 0.5, 0.1041], ["Si", 0.8333, 0.8333, 0.1041], ["Si", 0.6667, 1.0, 0.1041], ["Si", 0.8333, 0.3333, 0.1041], ["Si", 0.0, 0.6667, 0.1041], ["Si", 0.0, 0.1667, 0.1041], ["C", 0.1667, 0.6667, 0.1171], ["C", 0.3333, 0.0, 0.1171], ["C", 0.1667, 0.1667, 0.1171], ["C", 0.3333, 0.5, 0.1171], ["C", 0.5, 0.8333, 0.1171], ["C", 0.5, 0.3333, 0.1171], ["C", 0.6667, 0.6667, 0.1171], ["C", 0.8333, 0.0, 0.1171], ["C", 0.6667, 0.1667, 0.1171], ["C", 0.8333, 0.5, 0.1171], ["C", 0.0, 0.8333, 0.1171], ["C", 0.0, 0.3333, 0.1171], ["Si", 0.1667, 0.6667, 0.1562], ["Si", 0.3333, 0.0, 0.1562], ["Si", 0.1667, 0.1667, 0.1562], ["Si", 0.3333, 0.5, 0.1562], ["Si", 0.5, 0.8333, 0.1562], ["Si", 0.5, 0.3333, 0.1562], ["Si", 0.6667, 0.6667, 0.1562], ["Si", 0.8333, 0.0, 0.1562], ["Si", 0.6667, 0.1667, 0.1562], ["Si", 0.8333, 0.5, 0.1562], ["Si", 0.0, 0.8333, 0.1562], ["Si", 0.0, 0.3333, 0.1562], ["C", 1.0, 0.5, 0.1691], ["C", 0.1667, 0.8333, 0.1691], ["C", 0.0, 0.0, 0.1691], ["C", 0.1667, 0.3333, 0.1691], ["C", 0.3333, 0.6667, 0.1691], ["C", 0.3333, 0.1667, 0.1691], ["C", 0.5, 0.5, 0.1691], ["C", 0.6667, 0.8333, 0.1691], ["C", 0.5, 1.0, 0.1691], ["C", 0.6667, 0.3333, 0.1691], ["C", 0.8333, 0.6667, 0.1691], ["C", 0.8333, 0.1667, 0.1691], ["Si", 1.0, 0.5, 0.2082], ["Si", 0.1667, 0.8333, 0.2082], ["Si", 0.0, 0.0, 0.2082], ["Si", 0.1667, 0.3333, 0.2082], ["Si", 0.3333, 0.6667, 0.2082], ["Si", 0.3333, 0.1667, 0.2082], ["Si", 0.5, 0.5, 0.2082], ["Si", 0.6667, 0.8333, 0.2082], ["Si", 0.5, 1.0, 0.2082], ["Si", 0.6667, 0.3333, 0.2082], ["Si", 0.8333, 0.6667, 0.2082], ["Si", 0.8333, 0.1667, 0.2082], ["C", 0.1667, 0.6667, 0.2213], ["C", 0.3333, 0.0, 0.2213], ["C", 0.1667, 0.1667, 0.2213], ["C", 0.3333, 0.5, 0.2213], ["C", 0.5, 0.8333, 0.2213], ["C", 0.5, 0.3333, 0.2213], ["C", 0.6667, 0.6667, 0.2213], ["C", 0.8333, 0.0, 0.2213], ["C", 0.6667, 0.1667, 0.2213], ["C", 0.8333, 0.5, 0.2213], ["C", 0.0, 0.8333, 0.2213], ["C", 0.0, 0.3333, 0.2213], ["H", 0.1667, 0.6667, 0.2434], ["H", 0.3333, 0.0, 0.2434], ["H", 0.1667, 0.1667, 0.2434], ["H", 0.3333, 0.5, 0.2434], ["H", 0.5, 0.8333, 0.2434], ["H", 0.5, 0.3333, 0.2434], ["H", 0.6667, 0.6667, 0.2434], ["H", 0.8333, 0.0, 0.2434], ["H", 0.6667, 0.1667, 0.2434], ["H", 0.8333, 0.5, 0.2434], ["H", 0.0, 0.8333, 0.2434], ["H", 0.0, 0.3333, 0.2434], ["O", 0.4377, 0.3473, 0.7299], ["Pr", 0.046, 0.1802, 0.8201], ["O", 0.5324, 0.223, 0.8317], ["N", 0.1952, 0.2583, 0.9001], ["O", 0.6006, 0.8211, 0.8398], ["O", 0.1503, 0.495, 0.9177], ["Pr", 0.3431, 0.4242, 0.7628], ["Pr", 0.7919, 0.9415, 0.6953], ["O", 0.8095, 0.9461, 0.7762], ["N", 0.1189, 0.6384, 0.8627], ["La", 0.1508, 0.0713, 0.9354], ["Pr", 0.3214, 0.6728, 0.8345], ["O", 0.3698, 0.9171, 0.8364], ["O", 0.0584, 0.8601, 0.7926], ["O", 0.3341, 0.1912, 0.5998], ["N", 0.5002, 0.0334, 0.6051], ["O", 0.524, 0.4842, 0.5992], ["Pr", 0.2016, 0.7205, 0.9354], ["O", 0.5835, 0.6007, 0.7733], ["Pr", 0.8868, 0.8252, 0.6266], ["O", 0.6839, 0.3337, 0.9642], ["O", 0.3007, 0.6979, 0.7867], ["La", 0.4792, 0.1436, 0.7241], ["Pr", 0.5368, 0.8061, 0.765], ["Pr", 0.0198, 0.2232, 0.6312], ["La", 0.6904, 0.3559, 0.7948], ["O", 0.8366, 0.6766, 0.967], ["Pr", 0.1946, 0.2434, 0.6923], ["La", 0.4462, 0.5763, 0.63], ["La", 0.1773, 0.8876, 0.867], ["O", 0.0132, 0.527, 0.9663], ["La", 0.3551, 0.6825, 0.692], ["N", 0.8166, 0.2343, 0.805], ["N", 0.2113, 0.4497, 0.6672], ["N", 0.3648, 0.6838, 0.9613], ["O", 0.1562, 0.3188, 0.9645], ["N", 0.9982, 0.1784, 0.7258], ["O", 0.6208, 0.7032, 0.9144], ["Pr", 0.5253, 0.1512, 0.9277], ["O", 0.823, 0.1697, 0.6004], ["La", 0.7055, 0.5481, 0.7309], ["O", 0.3959, 0.6232, 0.7354], ["O", 0.6165, 0.9731, 0.7292], ["Pr", 0.3164, 0.0404, 0.6322], ["O", 0.7444, 0.5408, 0.8279], ["La", 0.0684, 0.3561, 0.8778], ["Pr", 0.9261, 0.3254, 0.9405], ["N", 0.1465, 0.8406, 0.6058], ["O", 0.163, 0.8559, 0.9666], ["O", 0.9129, 0.7745, 0.8761], ["Pr", 0.6467, 0.0775, 0.8395], ["O", 0.878, 0.1062, 0.8582], ["Pr", 0.0307, 0.0015, 0.7534], ["O", 0.4987, 0.9993, 0.9656], ["O", 0.5153, 0.1302, 0.7716], ["Pr", 0.7615, 0.3829, 0.6229], ["O", 0.9147, 0.5592, 0.6567], ["O", 0.0932, 0.6369, 0.7152], ["O", 0.3411, 0.6731, 0.6019], ["O", 0.2827, 0.9703, 0.9104], ["O", 0.9724, 0.9901, 0.9668], ["O", 0.2712, 0.8204, 0.6647], ["O", 0.506, 0.3488, 0.9081], ["O", 0.1901, 0.3622, 0.6003], ["Pr", 0.6202, 0.8723, 0.9467], ["O", 0.0039, 0.0284, 0.6004], ["O", 0.2009, 0.0934, 0.8409], ["O", 0.2073, 0.9276, 0.7389], ["La", 0.3435, 0.4618, 0.9324], ["N", 0.9949, 0.0289, 0.664], ["Pr", 0.1048, 0.6993, 0.7626], ["La", 0.1089, 0.8493, 0.6938], ["O", 0.2035, 0.1916, 0.7826], ["O", 0.8087, 0.2369, 0.655], ["La", 0.8052, 0.1707, 0.7549], ["La", 0.3721, 0.3021, 0.8644], ["Pr", 0.1442, 0.6509, 0.6295], ["O", 0.3472, 0.1756, 0.9646], ["O", 0.8479, 0.5927, 0.7695], ["La", 0.7087, 0.541, 0.932], ["O", 0.5239, 0.5076, 0.966], ["N", 0.2275, 0.3959, 0.8408], ["O", 0.8218, 0.6233, 0.5997], ["O", 0.8783, 0.8007, 0.7179], ["La", 0.8014, 0.7351, 0.8016], ["Pr", 0.6385, 0.9774, 0.6322], ["Pr", 0.3182, 0.049, 0.8024], ["O", 0.8034, 0.1251, 0.9678], ["La", 0.8708, 0.5405, 0.8658], ["O", 0.9749, 0.471, 0.5998], ["Pr", 0.7467, 0.8651, 0.8777], ["Pr", 0.9334, 0.4098, 0.6922], ["N", 0.678, 0.8199, 0.6046], ["O", 0.6417, 0.0121, 0.9092], ["N", 0.7383, 0.3421, 0.7257], ["O", 0.3048, 0.0983, 0.6859], ["O", 0.8196, 0.4011, 0.9069], ["N", 0.5814, 0.7747, 0.6671]]}, "structure_after_r2scan": {"lattice_angstrom": [[9.228, 5.328, 0.0], [-9.228, 5.328, 0.0], [0.0, 0.0, 48.37]], "sites_fractional": [["Si", 0.9954, 0.4892, 0.5648], ["Si", 0.1586, 0.8293, 0.5704], ["Si", 0.0011, 0.0029, 0.5661], ["Si", 0.1715, 0.3374, 0.567], ["Si", 0.3381, 0.6682, 0.568], ["Si", 0.3294, 0.1658, 0.568], ["Si", 0.5043, 0.4981, 0.5657], ["Si", 0.6709, 0.8295, 0.5689], ["Si", 0.498, 0.0043, 0.5707], ["Si", 0.6642, 0.3307, 0.5568], ["Si", 0.8255, 0.6515, 0.5662], ["Si", 0.8353, 0.163, 0.5663], ["C", 0.1651, 0.6635, 0.5557], ["C", 0.3292, 0.997, 0.5557], ["C", 0.1678, 0.1688, 0.5535], ["C", 0.3377, 0.5023, 0.5538], ["C", 0.5029, 0.8369, 0.5559], ["C", 0.4966, 0.3287, 0.5525], ["C", 0.6669, 0.6634, 0.553], ["C", 0.8326, 0.9977, 0.5534], ["C", 0.6664, 0.1639, 0.5541], ["C", 0.8338, 0.495, 0.551], ["C", 0.9946, 0.8286, 0.555], ["C", 0.0012, 0.3284, 0.5528], ["Si", 0.1672, 0.6667, 0.5156], ["Si", 0.3316, 0.9982, 0.516], ["Si", 0.1667, 0.1668, 0.5148], ["Si", 0.3343, 0.5011, 0.5149], ["Si", 0.5002, 0.834, 0.516], ["Si", 0.4982, 0.3322, 0.5133], ["Si", 0.6667, 0.6673, 0.5146], ["Si", 0.8333, 0.9993, 0.5148], ["Si", 0.6664, 0.1651, 0.5138], ["Si", 0.834, 0.5001, 0.5126], ["Si", 0.9989, 0.8327, 0.5154], ["Si", 0.0009, 0.3319, 0.5143], ["C", 0.1667, 0.5, 0.5016], ["C", 0.3333, 0.8333, 0.5016], ["C", 0.1667, 1.0, 0.5016], ["C", 0.3333, 0.3333, 0.5016], ["C", 0.5, 0.6667, 0.5016], ["C", 0.5, 0.1667, 0.5016], ["C", 0.6667, 0.5, 0.5016], ["C", 0.8333, 0.8333, 0.5016], ["C", 0.6667, 1.0, 0.5016], ["C", 0.8333, 0.3333, 0.5016], ["C", 0.0, 0.6667, 0.5016], ["C", 0.0, 0.1667, 0.5016], ["Si", 0.1667, 0.5, 0.4624], ["Si", 0.3333, 0.8333, 0.4624], ["Si", 0.1667, 1.0, 0.4624], ["Si", 0.3333, 0.3333, 0.4624], ["Si", 0.5, 0.6667, 0.4624], ["Si", 0.5, 0.1667, 0.4624], ["Si", 0.6667, 0.5, 0.4624], ["Si", 0.8333, 0.8333, 0.4624], ["Si", 0.6667, 1.0, 0.4624], ["Si", 0.8333, 0.3333, 0.4624], ["Si", 0.0, 0.6667, 0.4624], ["Si", 0.0, 0.1667, 0.4624], ["C", 0.1667, 0.6667, 0.4494], ["C", 0.3333, 0.0, 0.4494], ["C", 0.1667, 0.1667, 0.4494], ["C", 0.3333, 0.5, 0.4494], ["C", 0.5, 0.8333, 0.4494], ["C", 0.5, 0.3333, 0.4494], ["C", 0.6667, 0.6667, 0.4494], ["C", 0.8333, 0.0, 0.4494], ["C", 0.6667, 0.1667, 0.4494], ["C", 0.8333, 0.5, 0.4494], ["C", 0.0, 0.8333, 0.4494], ["C", 0.0, 0.3333, 0.4494], ["Si", 0.1667, 0.6667, 0.4104], ["Si", 0.3333, 0.0, 0.4104], ["Si", 0.1667, 0.1667, 0.4104], ["Si", 0.3333, 0.5, 0.4104], ["Si", 0.5, 0.8333, 0.4104], ["Si", 0.5, 0.3333, 0.4104], ["Si", 0.6667, 0.6667, 0.4104], ["Si", 0.8333, 0.0, 0.4104], ["Si", 0.6667, 0.1667, 0.4104], ["Si", 0.8333, 0.5, 0.4104], ["Si", 0.0, 0.8333, 0.4104], ["Si", 0.0, 0.3333, 0.4104], ["C", 1.0, 0.5, 0.3975], ["C", 0.1667, 0.8333, 0.3975], ["C", 0.0, 0.0, 0.3975], ["C", 0.1667, 0.3333, 0.3975], ["C", 0.3333, 0.6667, 0.3975], ["C", 0.3333, 0.1667, 0.3975], ["C", 0.5, 0.5, 0.3975], ["C", 0.6667, 0.8333, 0.3975], ["C", 0.5, 1.0, 0.3975], ["C", 0.6667, 0.3333, 0.3975], ["C", 0.8333, 0.6667, 0.3975], ["C", 0.8333, 0.1667, 0.3975], ["Si", 1.0, 0.5, 0.3583], ["Si", 0.1667, 0.8333, 0.3583], ["Si", 0.0, 0.0, 0.3583], ["Si", 0.1667, 0.3333, 0.3583], ["Si", 0.3333, 0.6667, 0.3583], ["Si", 0.3333, 0.1667, 0.3583], ["Si", 0.5, 0.5, 0.3583], ["Si", 0.6667, 0.8333, 0.3583], ["Si", 0.5, 1.0, 0.3583], ["Si", 0.6667, 0.3333, 0.3583], ["Si", 0.8333, 0.6667, 0.3583], ["Si", 0.8333, 0.1667, 0.3583], ["C", 0.1667, 0.6667, 0.3453], ["C", 0.3333, 0.0, 0.3453], ["C", 0.1667, 0.1667, 0.3453], ["C", 0.3333, 0.5, 0.3453], ["C", 0.5, 0.8333, 0.3453], ["C", 0.5, 0.3333, 0.3453], ["C", 0.6667, 0.6667, 0.3453], ["C", 0.8333, 0.0, 0.3453], ["C", 0.6667, 0.1667, 0.3453], ["C", 0.8333, 0.5, 0.3453], ["C", 0.0, 0.8333, 0.3453], ["C", 0.0, 0.3333, 0.3453], ["H", 0.1667, 0.6667, 0.3232], ["H", 0.3333, 0.0, 0.3232], ["H", 0.1667, 0.1667, 0.3232], ["H", 0.3333, 0.5, 0.3232], ["H", 0.5, 0.8333, 0.3232], ["H", 0.5, 0.3333, 0.3232], ["H", 0.6667, 0.6667, 0.3232], ["H", 0.8333, 0.0, 0.3232], ["H", 0.6667, 0.1667, 0.3232], ["H", 0.8333, 0.5, 0.3232], ["H", 0.0, 0.8333, 0.3232], ["H", 0.0, 0.3333, 0.3232], ["Si", 0.0041, 0.5112, 0.9998], ["Si", 0.1659, 0.8387, 0.9998], ["Si", 0.996, 0.9969, 0.9998], ["Si", 0.1637, 0.33, 0.9988], ["Si", 0.3388, 0.6663, 0.9971], ["Si", 0.3369, 0.1696, 0.9985], ["Si", 0.5009, 0.4975, 0.9997], ["Si", 0.6677, 0.8322, 0.0107], ["Si", 0.4979, 0.0031, 0.9991], ["Si", 0.6707, 0.3345, 0.9981], ["Si", 0.8368, 0.6717, 0.0001], ["Si", 0.8234, 0.157, 0.0005], ["C", 0.1733, 0.6723, 0.0122], ["C", 0.334, 0.0026, 0.0127], ["C", 0.1662, 0.1655, 0.012], ["C", 0.3327, 0.498, 0.0119], ["C", 0.5008, 0.8353, 0.0127], ["C", 0.5035, 0.3336, 0.0123], ["C", 0.6661, 0.6644, 0.0139], ["C", 0.8343, 1.0, 0.015], ["C", 0.6641, 0.1667, 0.013], ["C", 0.8339, 0.5026, 0.0125], ["C", 0.9999, 0.8348, 0.0138], ["C", 0.9956, 0.3329, 0.011], ["Si", 0.1679, 0.6674, 0.0513], ["Si", 0.3336, 0.0011, 0.0516], ["Si", 0.1673, 0.1662, 0.0513], ["Si", 0.3323, 0.4989, 0.0512], ["Si", 0.4987, 0.8336, 0.0528], ["Si", 0.5002, 0.3325, 0.0514], ["Si", 0.6665, 0.6649, 0.0532], ["Si", 0.8347, 0.001, 0.0537], ["Si", 0.6657, 0.1675, 0.0517], ["Si", 0.8335, 0.5002, 0.0515], ["Si", 0.0007, 0.8335, 0.0521], ["Si", 0.9988, 0.3336, 0.0511], ["C", 0.1667, 0.5, 0.065], ["C", 0.3333, 0.8333, 0.065], ["C", 0.1667, 1.0, 0.065], ["C", 0.3333, 0.3333, 0.065], ["C", 0.5, 0.6667, 0.065], ["C", 0.5, 0.1667, 0.065], ["C", 0.6667, 0.5, 0.065], ["C", 0.8333, 0.8333, 0.065], ["C", 0.6667, 1.0, 0.065], ["C", 0.8333, 0.3333, 0.065], ["C", 0.0, 0.6667, 0.065], ["C", 0.0, 0.1667, 0.065], ["Si", 0.1667, 0.5, 0.1041], ["Si", 0.3333, 0.8333, 0.1041], ["Si", 0.1667, 1.0, 0.1041], ["Si", 0.3333, 0.3333, 0.1041], ["Si", 0.5, 0.6667, 0.1041], ["Si", 0.5, 0.1667, 0.1041], ["Si", 0.6667, 0.5, 0.1041], ["Si", 0.8333, 0.8333, 0.1041], ["Si", 0.6667, 1.0, 0.1041], ["Si", 0.8333, 0.3333, 0.1041], ["Si", 0.0, 0.6667, 0.1041], ["Si", 0.0, 0.1667, 0.1041], ["C", 0.1667, 0.6667, 0.1171], ["C", 0.3333, 0.0, 0.1171], ["C", 0.1667, 0.1667, 0.1171], ["C", 0.3333, 0.5, 0.1171], ["C", 0.5, 0.8333, 0.1171], ["C", 0.5, 0.3333, 0.1171], ["C", 0.6667, 0.6667, 0.1171], ["C", 0.8333, 0.0, 0.1171], ["C", 0.6667, 0.1667, 0.1171], ["C", 0.8333, 0.5, 0.1171], ["C", 0.0, 0.8333, 0.1171], ["C", 0.0, 0.3333, 0.1171], ["Si", 0.1667, 0.6667, 0.1562], ["Si", 0.3333, 0.0, 0.1562], ["Si", 0.1667, 0.1667, 0.1562], ["Si", 0.3333, 0.5, 0.1562], ["Si", 0.5, 0.8333, 0.1562], ["Si", 0.5, 0.3333, 0.1562], ["Si", 0.6667, 0.6667, 0.1562], ["Si", 0.8333, 0.0, 0.1562], ["Si", 0.6667, 0.1667, 0.1562], ["Si", 0.8333, 0.5, 0.1562], ["Si", 0.0, 0.8333, 0.1562], ["Si", 0.0, 0.3333, 0.1562], ["C", 1.0, 0.5, 0.1691], ["C", 0.1667, 0.8333, 0.1691], ["C", 0.0, 0.0, 0.1691], ["C", 0.1667, 0.3333, 0.1691], ["C", 0.3333, 0.6667, 0.1691], ["C", 0.3333, 0.1667, 0.1691], ["C", 0.5, 0.5, 0.1691], ["C", 0.6667, 0.8333, 0.1691], ["C", 0.5, 1.0, 0.1691], ["C", 0.6667, 0.3333, 0.1691], ["C", 0.8333, 0.6667, 0.1691], ["C", 0.8333, 0.1667, 0.1691], ["Si", 1.0, 0.5, 0.2082], ["Si", 0.1667, 0.8333, 0.2082], ["Si", 0.0, 0.0, 0.2082], ["Si", 0.1667, 0.3333, 0.2082], ["Si", 0.3333, 0.6667, 0.2082], ["Si", 0.3333, 0.1667, 0.2082], ["Si", 0.5, 0.5, 0.2082], ["Si", 0.6667, 0.8333, 0.2082], ["Si", 0.5, 1.0, 0.2082], ["Si", 0.6667, 0.3333, 0.2082], ["Si", 0.8333, 0.6667, 0.2082], ["Si", 0.8333, 0.1667, 0.2082], ["C", 0.1667, 0.6667, 0.2213], ["C", 0.3333, 0.0, 0.2213], ["C", 0.1667, 0.1667, 0.2213], ["C", 0.3333, 0.5, 0.2213], ["C", 0.5, 0.8333, 0.2213], ["C", 0.5, 0.3333, 0.2213], ["C", 0.6667, 0.6667, 0.2213], ["C", 0.8333, 0.0, 0.2213], ["C", 0.6667, 0.1667, 0.2213], ["C", 0.8333, 0.5, 0.2213], ["C", 0.0, 0.8333, 0.2213], ["C", 0.0, 0.3333, 0.2213], ["H", 0.1667, 0.6667, 0.2434], ["H", 0.3333, 0.0, 0.2434], ["H", 0.1667, 0.1667, 0.2434], ["H", 0.3333, 0.5, 0.2434], ["H", 0.5, 0.8333, 0.2434], ["H", 0.5, 0.3333, 0.2434], ["H", 0.6667, 0.6667, 0.2434], ["H", 0.8333, 0.0, 0.2434], ["H", 0.6667, 0.1667, 0.2434], ["H", 0.8333, 0.5, 0.2434], ["H", 0.0, 0.8333, 0.2434], ["H", 0.0, 0.3333, 0.2434], ["O", 0.4204, 0.3088, 0.721], ["Pr", 0.0224, 0.1544, 0.8203], ["O", 0.5204, 0.193, 0.8326], ["N", 0.1843, 0.2396, 0.9015], ["O", 0.5604, 0.7834, 0.8445], ["O", 0.1499, 0.4928, 0.9171], ["Pr", 0.3625, 0.3683, 0.7612], ["Pr", 0.7982, 0.9026, 0.6938], ["O", 0.8042, 0.8945, 0.7736], ["N", 0.0821, 0.6074, 0.8625], ["La", 0.1514, 0.0538, 0.9361], ["Pr", 0.2964, 0.647, 0.8361], ["O", 0.3432, 0.8905, 0.8402], ["O", 0.0673, 0.8307, 0.7889], ["O", 0.3304, 0.183, 0.6012], ["N", 0.5116, 0.0376, 0.6058], ["O", 0.5162, 0.4808, 0.5986], ["Pr", 0.2136, 0.7226, 0.9364], ["O", 0.5974, 0.5547, 0.7705], ["Pr", 0.8859, 0.8073, 0.6241], ["O", 0.6847, 0.3323, 0.9639], ["O", 0.3129, 0.708, 0.7891], ["La", 0.4659, 0.1066, 0.7234], ["Pr", 0.5278, 0.7524, 0.767], ["Pr", 0.0179, 0.1912, 0.6313], ["La", 0.6793, 0.3198, 0.7967], ["O", 0.8295, 0.6823, 0.9671], ["Pr", 0.1952, 0.2066, 0.6922], ["La", 0.4202, 0.5386, 0.6311], ["La", 0.1492, 0.8526, 0.869], ["O", 0.0145, 0.5355, 0.9661], ["La", 0.3445, 0.642, 0.6943], ["N", 0.7786, 0.1652, 0.8035], ["N", 0.1962, 0.4022, 0.667], ["N", 0.369, 0.6806, 0.9623], ["O", 0.1542, 0.3226, 0.9651], ["N", 0.9812, 0.1293, 0.7218], ["O", 0.5963, 0.6805, 0.9179], ["Pr", 0.5427, 0.149, 0.9265], ["O", 0.8292, 0.1642, 0.6002], ["La", 0.7247, 0.5077, 0.7299], ["O", 0.3613, 0.5686, 0.7396], ["O", 0.578, 0.933, 0.7356], ["Pr", 0.3125, 0.0171, 0.6317], ["O", 0.7442, 0.5159, 0.8282], ["La", 0.0446, 0.3268, 0.8797], ["Pr", 0.9383, 0.3282, 0.9433], ["N", 0.1385, 0.8215, 0.6059], ["O", 0.1596, 0.8526, 0.9665], ["O", 0.8736, 0.7235, 0.8864], ["Pr", 0.6222, 0.0374, 0.8424], ["O", 0.856, 0.0707, 0.8595], ["Pr", 0.0283, 0.9697, 0.7521], ["O", 0.4971, 0.9949, 0.9654], ["O", 0.4679, 0.1742, 0.7702], ["Pr", 0.7599, 0.3254, 0.6227], ["O", 0.9091, 0.4976, 0.6554], ["O", 0.0885, 0.5987, 0.7131], ["O", 0.3442, 0.6687, 0.6024], ["O", 0.2841, 0.9562, 0.9101], ["O", 0.9699, 0.99, 0.9669], ["O", 0.2726, 0.7824, 0.6634], ["O", 0.5165, 0.3426, 0.906], ["O", 0.1802, 0.3575, 0.6006], ["Pr", 0.6198, 0.8651, 0.9489], ["O", 0.0074, 0.0177, 0.5997], ["O", 0.1696, 0.056, 0.8412], ["O", 0.2062, 0.8995, 0.7351], ["La", 0.3404, 0.4567, 0.9324], ["N", 0.9951, 0.984, 0.6631], ["Pr", 0.1218, 0.6778, 0.7602], ["La", 0.1076, 0.8151, 0.6914], ["O", 0.1729, 0.1584, 0.7825], ["O", 0.8047, 0.1797, 0.6546], ["La", 0.7943, 0.1262, 0.753], ["La", 0.346, 0.2703, 0.8659], ["Pr", 0.1332, 0.6245, 0.6279], ["O", 0.3454, 0.1754, 0.9646], ["O", 0.8665, 0.5496, 0.7687], ["La", 0.7045, 0.5413, 0.9326], ["O", 0.5195, 0.5033, 0.9665], ["N", 0.202, 0.3676, 0.8425], ["O", 0.8118, 0.6031, 0.5986], ["O", 0.8794, 0.7618, 0.7164], ["La", 0.8173, 0.6981, 0.7984], ["Pr", 0.6188, 0.9372, 0.6332], ["Pr", 0.3004, 0.0251, 0.8051], ["O", 0.7984, 0.1188, 0.9675], ["La", 0.8347, 0.5001, 0.8696], ["O", 0.9644, 0.4585, 0.5979], ["Pr", 0.7196, 0.8338, 0.8805], ["Pr", 0.9351, 0.3613, 0.6913], ["N", 0.6884, 0.8212, 0.6037], ["O", 0.6212, 0.9705, 0.9091], ["N", 0.7346, 0.2913, 0.7236], ["O", 0.31, 0.0634, 0.6819], ["O", 0.7975, 0.3259, 0.906], ["N", 0.5679, 0.7373, 0.6682]]}, "definitions": "The barrier for holes is the channel's valence edge less the insulator's, and that for electrons is the insulator's conduction edge less the channel's. By our own rule, the glass's valence edge passes over one filled level for every 20 anions, which in oxides usually puts it 0.2 to 0.7 eV under the highest, and with nitrogen can put it further. Its conduction edge passes over up to as many empty levels that are spread over fewer than ten atoms.", "run_times": ["r²SCAN and HSE06 on the channel's crystal in our DFT code (8 atoms): 8 s on 16 vCPUs (Intel Xeon).", "melt, quench and vibrations of the glass with PET-MAD, 6 runs (90 atoms): 618 to 2,422 s each on 4 vCPUs (AMD EPYC, Intel Xeon).", "r²SCAN relaxation of the glass in our DFT code, 6 runs (90 atoms): 426 to 1,039 s each on 16 vCPUs (Intel Xeon).", "levels of the glass in our DFT code, once with HSE06 and twice with dielectric-dependent PBE0, 6 runs (90 atoms): 264 to 1,221 s each on 16 vCPUs (AMD EPYC, Intel Xeon).", "melt and quench of the insulator on the channel with PET-MAD, 10 runs (266 atoms): 526 to 1,478 s each on 16 vCPUs (AMD EPYC, Intel Xeon).", "r²SCAN relaxation of the stack in our DFT code, 10 runs (362 atoms): 321 to 857 s each on 16 vCPUs (AMD EPYC, Intel Xeon)."]}